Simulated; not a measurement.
{"formula": "La2AuGe", "space_group": "P2_1/m", "property": "plasma frequency and Fermi velocity", "method": {"name": "r²SCAN", "program": "The DFT code and BoltzTraP2 26.3.1", "known_error": "In our tests on 28 metals, its plasma frequencies missed the measured ones by 13% in the median and were mostly too high, most of all in the magnets Fe and FeSn, at 1.7 and 2.6 times the measured."}, "notes": ["BoltzTraP2 interpolated the bands from 668 irreducible k-points. The sums over the Fermi surface are at 300 K, without spin–orbit coupling. The plasma frequency is Drude's, unscreened. All electrons are taken to have one mean free path λ, which isn't calculated. Correlations that make electrons heavier are left out.", "These are the figures of the magnetic order that is given, and can change much with that order."], "caution": "The crystal's structure or ground state is in some doubt; see the notes after the results.", "values": {"plasma_frequency_eV": 2.15, "rms_fermi_velocity_1e5_m_per_s": 2.72, "resistivity_times_mean_free_path_1e-16_ohm_m2": 30.9, "lowest_plasma_frequency_eV": 1.72, "highest_plasma_frequency_eV": 2.56, "resistivity_times_mean_free_path_along_best_axis_1e-16_ohm_m2": 23.2, "resistivity_times_mean_free_path_along_worst_axis_1e-16_ohm_m2": 47.2, "spin_polarisation_of_current_percent": 8}, "structure": {"cell": {"a": 6.199, "b": 4.525, "c": 8.608, "beta": 112.33}, "sites": [["La", "2e", 0.207, 0.25, 0.4262], ["La", "2e", 0.7033, 0.25, 0.9321], ["Au", "2e", 0.1283, 0.25, 0.7934], ["Ge", "2e", 0.6274, 0.25, 0.2929]], "relaxed_in": "r²SCAN", "starting_structure": "a calculated one from the Alexandria database"}, "ground_state": {"method": "r²SCAN", "program": "dft", "energy_above_hull_meV_per_atom": 49, "magnetic_order": "ferromagnetic", "kind_of_order_is_decided_in_this_method": false}, "notes_on_the_results": {"notes": ["The plasma frequency is 2.56 eV at 3° from [101], 2.10 along b and 1.72 at 17° from [10−1], with a root mean square of 2.15.", "The resistivity times λ is 23.2 × 10⁻¹⁶ Ω m² at 3° from [101], 30.5 along b and 47.2 at 17° from [10−1], with a harmonic mean of 30.9.", "The mean plasma frequency is 1.58 eV for the majority spin and 1.46 eV for the minority spin, which add in squares. In these sums the two spins have 0.40 and 0.27 states per eV and atom, with root-mean-square velocities of 2.60 and 2.88 × 10⁵ m/s. With one relaxation time, the current's spin polarisation is 8%, in favour of the majority spin.", "The remaining notes are on the crystal's structure and ground state.", "Learned potentials relaxed some other structures of this formula and put them higher, and DFT didn't calculate them, so one may still be lower.", "The magnetic order is undecided, since the lowest states are too close to rank with confidence. DFT often gives a metal weak moments that the real one lacks, so this one's may not be real."]}, "run_times": {"this_property": ["r²SCAN single point with band energies, 5 runs (8 atoms, 384 k-points, spin-polarised): from 34 s (bands at 98 k-points) to 56 s (bands at 668 k-points) on 16 vCPUs (AMD EPYC), summing to 3.9 min.", "BoltzTraP2, band interpolation and Boltzmann transport, 3 runs (8 atoms): from 4 s (12 bands, 98 irreducible k-points) to 7 s (14 bands, 668 irreducible k-points) on 4 vCPUs (AMD EPYC), summing to 16 s.", "Together these used 63 vCPU-minutes."]}}